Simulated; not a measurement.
{"formula": "LaY3", "space_group": "R-3m", "property": "a calculation that gave no result", "of": {"calculation": "magnetocrystalline anisotropy", "settings": {"functional": "r2SCAN", "self-consistent": false}}, "method": {"name": "magnetocrystalline anisotropy, for the crystal as relaxed in r²SCAN", "program": "dft"}, "notes": ["The remaining notes are on the crystal's structure and ground state.", "r²SCAN can give a metal moments that are too large, or that the real one lacks, and can choose the wrong order."], "structure": {"cell": {"a": 7.38, "c": 26.708}, "sites": [["La", "3a", 0, 0, 0], ["La", "6c", 0, 0, 0.2215], ["Y", "9e", 0.5, 0, 0], ["Y", "18h", 0.1647, 0.8353, 0.5563]], "relaxed_in": "r²SCAN", "starting_structure": "a calculated one from the Alexandria database"}, "ground_state": {"method": "r²SCAN", "program": "dft", "energy_above_hull_meV_per_atom": 23, "magnetic_order": "antiferromagnetic"}, "notes_on_the_results": {"notes": ["The anisotropy is not settled, since the spins' response to spin–orbit coupling could not be solved."]}, "run_times": {"this_calculation": ["r²SCAN single point with force-theorem magnetic anisotropy, stopped by an error, 2 runs (12 atoms, 108 k-points, spin-polarised): 2.9 to 3.9 min each on 16 vCPUs (Intel Xeon)."]}}